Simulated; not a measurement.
{"formula": "AgAuBr2F3", "space_group": "P-1", "property": "Mössbauer parameters", "of": {"nucleus": "197Au"}, "method": {"name": "r²SCAN", "program": "dft", "known_error": "Those of linear gold(I) were 11 to 38% too small, and those of square-planar gold(III) up to 1.9 mm/s off, most of all where the measured one is near zero. These runs use the DFT code's usual PAW data, as the ground state did."}, "notes": ["The hyperfine field rests on the calculated magnetic order, leaves out its orbital and dipolar parts, which can be as large, and isn't given as a value. It has hardly been tested at this nucleus, and may be several times off.", "Spin–orbit coupling is left out, which can move the gradients at and beside Au. In our tests it moved some heavy elements' by next to nothing, and Bi's in Bi₂Se₃ by over half.", "The gradients are those of the magnetic state, whose order, uneven filling of the orbitals or slight distortion can give a site a gradient or an asymmetry that the structure's symmetry forbids.", "The remaining notes are on the crystal's structure and ground state.", "r²SCAN can choose the wrong magnetic order, or give one to a crystal that really has none."], "caution": "The crystal's structure or ground state is in some doubt; see the notes after the results.", "values": {"sites": {"Au": {"isomer_shift_mm_per_s": null, "quadrupole_splitting_mm_per_s": -0.71, "Vzz_1e21_V_per_m2": -6.73, "asymmetry": 0.06, "Vzz_axis": "at 77° to its shortest bond (to F)", "contact_hyperfine_field_T": null}}}, "structure": {"cell": {"a": 4.19, "b": 6.341, "c": 5.897, "alpha": 87.77, "beta": 75.61, "gamma": 84.41}, "sites": [["Ag", "1a", 0, 0, 0], ["Au", "1g", 0, 0.5, 0.5], ["Br", "2i", 0.2693, 0.7862, 0.6204], ["F", "1d", 0.5, 0, 0], ["F", "2i", -0.0246, 0.6617, 0.2172]], "relaxed_in": "r²SCAN", "starting_structure": "a calculated one, made by putting other elements into a structure from the Materials Project or the Crystallography Open Database and relaxing it with the learned potential PET-OMat"}, "ground_state": {"method": "r²SCAN", "program": "dft", "energy_above_hull_meV_per_atom": 50, "magnetic_order": "antiferromagnetic"}, "notes_on_the_results": {"notes": ["The parameters are for atoms at rest. Velocities are for the γ ray of 77.3 keV. The splitting has the sign of eQVzz, for the ground level's tabulated quadrupole moment Q of +547 mb (Stone, IAEA, INDC(NDS)-0833, 2021).", "At Au the isomer shift comes out as +0.05 mm/s.", "At Au the calculation gives a contact hyperfine field of size 1.4 T.", "By Löwdin's projections in the DFT code, Au's d orbitals hold 9.09 electrons, and dxy + dx²−y² − (dxz + dyz)/2 − dz² is −0.60, with z along the axis of Vzz. These counts move charge from anions to cations, so they compare only between sites with like neighbours, and to about 0.03 electron. A positive imbalance makes Vzz more positive, but uneven p orbitals, which aren't counted, often outweigh it.", "The isomer shift is against a source in Pt, from the density at the nucleus by a straight line that is fitted to the measured shifts of 12 sites. It misses those by nearly a fifth of their range, so the shift isn't given as a value.", "The remaining notes are on the crystal's structure and ground state.", "In r²SCAN, a gap as narrow as this crystal's is often half the real one, or less."]}, "run_times": {"this_property": ["r²SCAN single point with electric field gradients (14 atoms, 336 k-points, spin-polarised): 35 s on 16 vCPUs (Intel Xeon).", "r²SCAN single point (14 atoms, 336 k-points, spin-polarised): 94 s on 16 vCPUs (Intel Xeon).", "Together these used 34 vCPU-minutes."]}}